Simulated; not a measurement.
{"formula": "K2ThPuTe4", "space_group": "P2/m", "property": "altermagnetism and spin splitting", "method": {"name": "r²SCAN+rVV10", "program": "dft", "known_error": "Its classing of a given order agreed with a second analysis for all 137 antiferromagnets in our tests, so it is as sure as the calculated order and structure."}, "notes": ["The values leave out spin–orbit coupling.", "The remaining notes are on the crystal's structure and ground state.", "A partly filled 5f shell has several states in r²SCAN, and a calculation can end in one that is up to 0.1 eV per atom above the lowest, with another gap and another ranking of the magnetic orders. In our tests, r²SCAN's volumes for metals with moments on plutonium ran from 6% too small to 10% too large.", "The moments on plutonium are the spins alone, without the orbital moment, which opposes the spin and is usually as large or larger. The real moments on plutonium, and their order, may be quite different, and in many such metals they vanish. With five 5f electrons plutonium's real moment is about 1 μB at most, and with six it is zero, so a larger spin here doesn't mean a larger real moment.", "DFT can miss strong correlation in the 5f bands of plutonium, so the real states at the Fermi level may be quite different.", "r²SCAN+rVV10 can give a metal moments that are too large, or that the real one lacks, and can choose the wrong order."], "structure": {"cell": {"a": 7.905, "b": 4.58, "c": 8.529, "beta": 107.97}, "sites": [["K", "1a", 0, 0, 0], ["K", "1e", 0.5, 0.5, 0], ["Th", "1f", 0, 0.5, 0.5], ["Pu", "1g", 0.5, 0, 0.5], ["Te", "2m", 0.2359, 0, 0.7194], ["Te", "2n", 0.2551, 0.5, 0.2817]], "relaxed_in": "r²SCAN+rVV10", "starting_structure": "a calculated one from the Alexandria database"}, "values": {"is_altermagnet": false, "largest_spin_moment_within_a_sphere_μB": 5.33}, "ground_state": {"method": "r²SCAN+rVV10", "program": "dft", "energy_above_hull_meV_per_atom": 13, "magnetic_order": "antiferromagnetic"}, "notes_on_the_results": {"notes": ["In the calculated order, spins are parallel out to 7.91 Å, and opposed in all of the Pu–Pu pairs at 8.53 Å and in none at 9.14 Å. The real crystal's pattern can be another.", "It isn't an altermagnet, since a translation takes one spin's atoms to the other's, which makes the two spins' bands the same at every k-point. None of the orders that were searched is one.", "The remaining notes are on the crystal's structure and ground state.", "Spin–orbit coupling takes the ground state's density of states at the Fermi level from 0.53 to 0.66 per eV per atom."]}}